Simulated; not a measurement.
{"formula": "Ca2Rh4GaSn3", "space_group": "P-4m2", "property": "optical response and colour of a metal", "method": {"name": "r²SCAN", "program": "dft", "known_error": "In our tests on 21 metals, its reflectance near 633 nm missed the measured one by 4 percentage points in the median, but by 19 to 28 in copper, TiN and AuAl₂, and in an earlier test by 38 in VN."}, "notes": ["The spectrum is that of independent particles, without local fields or spin–orbit coupling. The free electrons' damping isn't calculated, but taken as 0.1 eV. The transitions between bands are smeared by 0.1 eV, and their lifetimes, which would smooth peaks and dips, are left out.", "A reflectance is a flat surface's at normal incidence, and the colour is that of its mirror reflection in daylight. They and ε are means over polarisations. The film is free-standing and has that mean ε, and the sunlight is AM1.5G. The sphere is far smaller than the wavelength, and a value for a range is a mean over photon energy.", "The lowest plasmon is taken as the first energy at which ε₁ rises through zero with an ε₂ under 2, or under 5 if that zero is sharp. The strongest peak of energy loss can lie far higher. Over 8 eV ε₁ often grazes zero, so the plasmon can be many eV wide, and another zero could have counted. Its energy hasn't been tested against measurement."], "structure": {"cell": {"a": 4.375, "c": 10.727}, "sites": [["Ca", "2g", 0, 0.5, 0.2504], ["Rh", "1a", 0, 0, 0], ["Rh", "1b", 0.5, 0.5, 0], ["Rh", "2g", 0, 0.5, 0.6274], ["Ga", "1c", 0.5, 0.5, 0.5], ["Sn", "1d", 0, 0, 0.5], ["Sn", "2g", 0, 0.5, 0.8688]], "relaxed_in": "r²SCAN", "starting_structure": "a calculated one from the Alexandria database"}, "values": {"unscreened_plasma_energy_of_free_electrons_eV": 4.07, "least_unscreened_plasma_energy_over_polarisations_eV": 3.46, "polarisation_of_plasmon_and_onset": "across c", "lowest_plasmon_eV": 12.42, "interband_onset_eV": null, "reflectance_percent": {"450 nm": 51, "550 nm": 56, "633 nm": 61, "650 nm": 63}, "permittivity_at_633_nm": {"ε1": -7.4, "ε2": 14}, "interband_ε2": {"0.5 eV": 90, "0.75 eV": 52, "1 eV": 34, "1.25 eV": 26, "1.5 eV": 21, "2 eV": 13, "3 eV": 7.6, "5 eV": 5.1}, "plasmonic_quality_−ε1/ε2_at_633_nm": 0.55, "colour_CIELAB": {"L*": 80, "a*": 1, "b*": 5, "C*": 5}, "sunlight_absorbed_by_an_opaque_piece_percent": 36, "daylight_through_a_10_nm_film_percent": 33, "width_of_hyperbolic_range_eV": 0.0, "absorption_of_a_small_sphere_in_water_um2_per_um3": {"400 to 700 nm": 26, "700 to 1350 nm": 5.2}, "mean_interband_ε2_from_800_to_2500_nm": 41}, "ground_state": {"method": "r²SCAN", "program": "dft", "energy_above_hull_meV_per_atom": 27, "magnetic_order": "none"}, "notes_on_the_results": {"notes": ["The free electrons' plasma energy is 4.07 eV (4.3 across c and 3.5 along c). The plasmon is given for light polarised across c, where the crystal conducts best. That polarisation's ε₁ first rises through zero at 4.01 eV, but with an ε₂ of 4.7 that is too damped to count as a plasmon. With such a loss a zero counts only if its width is under a fifth of its energy, and this one's width is 2.56 eV. The lowest zero that is sharp, or has little loss, is the plasmon at 12.42 eV.", "For light polarised across c, the ε₂ of the transitions between bands is already over 1 at 0.3 eV, the lowest energy that is looked at, so no onset is given. A clear window, in which it stays under 1 just above the plasmon, is looked for only where the plasmon lies under 5 eV.", "At 633 nm, depending on the polarisation, it reflects 61% across c and 63% along c, a contrast of 2 points.", "The absorption of a small sphere of it in water has no strong, clear peak between 0.5 and 5 eV, but rises to 63 μm² per μm³ by 5 eV. The sphere's plasmon needs ε₁ near −3.5 and a small ε₂.", "From 4.71 eV to 5.89 eV, ε₁ is negative for one polarisation and positive for another, and that is the widest of several such stretches. But to count as hyperbolic it has to be larger in size than ε₂ in both, and no such range is 0.05 eV wide. Within that stretch it comes nearest at 5.16 eV, where ε is 1.5 + 4.5i across c and −1.7 + 5.4i along c."]}, "run_times": {"this_property": ["r²SCAN single point with independent-particle optics (10 atoms, 294 k-points, 147-point k-mesh for the optics, 165 bands, k·p interpolation between the k-points): 1.8 min on 4 vCPUs (AMD EPYC)."]}}